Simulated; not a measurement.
{"formula": "CuCrSnS4", "space_group": "Imma", "property": "Mössbauer parameters", "of": {"nucleus": "119Sn"}, "method": {"name": "r²SCAN", "program": "dft", "known_error": "In our tests its isomer shifts missed 27 measured ones by 0.12 mm/s on average, and its splittings were typically a quarter off, and too large for tin(II)."}, "notes": ["The parameters are for atoms at rest. Velocities are for the γ ray of 23.87 keV. The splitting has the sign of eQVzz, for the excited level's tabulated quadrupole moment Q of −132 mb (Stone, IAEA, INDC(NDS)-0833, 2021).", "The hyperfine field rests on the calculated magnetic order, leaves out its orbital and dipolar parts, and isn't given as a value. At Sb in Pd₂MnSb it was 15% too large (Phys. Rev. C 13, OSTI 7362589).", "The isomer shift is against CaSnO₃ or SnO₂, from the density at the nucleus by a straight line that is fitted to the measured shifts of 27 sites. How well it ranks similar crystals hasn't been tested.", "Spin–orbit coupling is left out, which can move the gradients at and beside Sn. In our tests it moved some heavy elements' by next to nothing, and Bi's in Bi₂Se₃ by over half.", "The gradients are those of the magnetic state, whose order, uneven filling of the orbitals or slight distortion can give a site a gradient or an asymmetry that the structure's symmetry forbids.", "The remaining notes are on the crystal's structure and ground state.", "r²SCAN can choose the wrong magnetic order, or give one to a crystal that really has none."], "caution": "The crystal's structure or ground state is in some doubt; see the notes after the results.", "structure": {"cell": {"a": 7.147, "b": 7.283, "c": 10.155}, "sites": [["Cu", "4e", 0, 0.25, 0.6331], ["Cr", "4c", 0.25, 0.25, 0.25], ["Sn", "4a", 0, 0, 0], ["S", "8h", 0, 0.0213, 0.25], ["S", "8i", 0.2487, 0.25, 0.4891]], "relaxed_in": "r²SCAN", "starting_structure": "a calculated one from the Materials Project"}, "values": {"sites": {"Sn": {"isomer_shift_mm_per_s": 1.33, "quadrupole_splitting_mm_per_s": 0.19, "Vzz_1e21_V_per_m2": -2.33, "asymmetry": 0.2, "Vzz_axis": "at 14° to its shortest bond (to S)", "contact_hyperfine_field_T": null}}}, "ground_state": {"method": "r²SCAN", "program": "dft", "energy_above_hull_meV_per_atom": 0, "magnetic_order": "antiferromagnetic"}, "notes_on_the_results": {"notes": ["At Sn the calculation gives a contact hyperfine field of zero.", "By Löwdin's projections, Sn's valence shell holds 1.21 s and 1.97 p electrons, of which the p orbital along the axis of Vzz holds 0.67 electrons, and the two across it 0.65 each on average. These counts move charge from anions to cations, so they compare only between sites with like neighbours, and to about 0.03 electron. In our tests an imbalance of under 0.2 electron followed the gradient poorly. In a few test crystals an s electron was worth about +3.6 mm/s of shift, and a p electron −0.4.", "The remaining notes are on the crystal's structure and ground state.", "Without a U, the gap in r²SCAN of a compound with moments on an open d shell can be several times too narrow."]}, "run_times": {"this_property": ["r²SCAN single point with electric field gradients (28 atoms, 72 k-points, spin-polarised): 51 s on 16 vCPUs (AMD EPYC).", "r²SCAN single point (28 atoms, 72 k-points, spin-polarised): 61 s on 16 vCPUs (AMD EPYC).", "Together these used 30 vCPU-minutes."]}}